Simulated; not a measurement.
{"formula": "Sn4TeS3", "space_group": "Pm", "property": "Pockels effect", "method": {"name": "r²SCAN perturbation theory for χ⁽²⁾, the Raman tensors and the Born charges, and r²SCAN+rVV10 finite displacements for the vibrations at Γ, in a clamped cell at 0 K and at low optical frequency", "program": "The DFT code, with our own scripts for combining those by Veithen, Gonze and Ghosez's formula", "known_error": "In our tests on three crystals whose gaps in r²SCAN are under 1.5 eV, CdSe's r was 0.9 times the measured one, GaAs's 1.4 times, and CuCl's had the wrong sign."}, "notes": ["r is in Voigt's notation, with x, y and z along a, b and c. Symmetry gives the entries that aren't listed, and all change sign in the inverted crystal.", "Each largest value is over all polarisations of the light and directions of the field. The field's sense, which isn't given, is the one that makes r positive, and its parts' signs follow that.", "A field E changes the refractive index n by −n³rE/2.", "The electrons' and the ions' parts are given for the six largest entries only.", "Where a cation has a lone pair, as Pb, Bi and Sn can, r²SCAN can greatly overstate the polar distortion, as it did in PbTiO₃ and Sn₂P₂S₆.", "The values leave out spin–orbit coupling.", "The remaining notes are on the crystal's structure and ground state.", "Without spin–orbit coupling, a narrow gap in r²SCAN+rVV10 of a compound of Sb, Te, Hg or Tl can be too wide as well as too narrow."], "values": {"largest_r_pm_per_V": 11.7, "largest_n3r_pm_per_V": 637, "largest_n3r_over_the_permittivity_along_the_field_pm_per_V": 18.7, "of_the_largest_r": {"light_polarised": "at θ = 8° from z and φ = 180° from x", "field": "along c", "electrons_part_pm_per_V": 2.22, "ions_part_pm_per_V": 9.53, "clamped_permittivity_along_the_field": 34.4, "vibrations_that_give_most": [{"frequency_cm-1": 37, "part_pm_per_V": 3.54, "kinetic_energy": "78% on Sn, 12% on Te and 10% on S"}, {"frequency_cm-1": 118, "part_pm_per_V": 3.06, "kinetic_energy": "57% on Sn and 38% on Te"}]}, "of_the_largest_n3r_over_the_permittivity": {"light_polarised": "at θ = 12° from z and φ = 180° from x", "field": "at θ = 10° from z and φ = 180° from x", "refractive_index": 3.789, "r_pm_per_V": 11.6, "electrons_part_pm_per_V": 2.09, "ions_part_pm_per_V": 9.47, "clamped_permittivity_along_the_field": 33.6, "vibrations_that_give_most": [{"frequency_cm-1": 37, "part_pm_per_V": 3.07, "kinetic_energy": "78% on Sn, 12% on Te and 10% on S"}, {"frequency_cm-1": 118, "part_pm_per_V": 2.61, "kinetic_energy": "57% on Sn and 38% on Te"}]}, "r_pm_per_V": {"r33": -11.6, "r11": 8.57, "r21": 3.87, "r13": -2.7, "r23": -2.48, "r62": 2.28, "r53": 1.32, "r31": -0.4, "r51": -0.3, "r42": -0.12}, "electrons_parts_pm_per_V": {"r33": -2.24, "r11": -1.48, "r21": -2.12, "r13": 0.88, "r23": 0.88, "r62": -2.36}, "ions_parts_pm_per_V": {"r33": -9.32, "r11": 10.1, "r21": 5.99, "r13": -3.58, "r23": -3.36, "r62": 4.63}, "refractive_indices_for_light_polarised": {"at θ = 12° from z and φ = 0° from x": 3.775, "at θ = 78° from z and φ = 180° from x": 3.856, "along b": 4.073}}, "structure": {"cell": {"a": 4.664, "b": 4.065, "c": 11.295, "beta": 90.16}, "sites": [["Sn", "1a", 0, 0, 0], ["Sn", "1a", 0.1955, 0, 0.4691], ["Sn", "1b", 0.4037, 0.5, 0.7254], ["Sn", "1b", 0.702, 0.5, 0.2116], ["Te", "1a", 0.8493, 0, 0.7415], ["S", "1a", 0.3414, 0, 0.2413], ["S", "1b", 0.351, 0.5, 0.9572], ["S", "1b", 0.8361, 0.5, 0.4359]], "relaxed_in": "r²SCAN+rVV10", "starting_structure": "a calculated one, made by putting other elements into a structure from the Materials Project or the Crystallography Open Database and relaxing it with the learned potential PET-OMat"}, "ground_state": {"method": "r²SCAN+rVV10", "program": "dft", "energy_above_hull_meV_per_atom": 32, "magnetic_order": "none"}, "notes_on_the_results": {"notes": ["The electrons' response keeps r²SCAN's own gap, which is about 0.7 eV on its k-mesh, though a mesh can miss the band edges. The cell is clamped, as above its acoustic resonances, so the part that a piezoelectric strain adds is left out.", "The product n³r is largest for about the same light and field as r."]}, "run_times": {"this_property": ["r²SCAN DFPT Raman tensors and χ⁽²⁾ with their ground state (8 atoms, 60 k-points, 2,016-point k-mesh for the density and further k-points of its own for the field's response): 37 min on 16 vCPUs (Intel Xeon).", "r²SCAN+rVV10 finite-difference Γ-point phonons with their ground state (8 atoms, 100 k-points): 8 s on one H100 GPU.", "r²SCAN DFPT permittivity and Born charges with their ground state (8 atoms, 100 k-points, 440-point k-mesh for the density and further k-points of its own for the field's response): 14 min on 4 vCPUs (Intel Xeon 6975P-C).", "Together these used 11 vCPU-hours and 8 s of an H100."]}}